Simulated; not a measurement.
{"formula": "V3FeRh4", "space_group": "Pmc2_1", "property": "Bader charges", "method": {"name": "r²SCAN, with Bader's analysis of the density", "program": "our DFT code", "known_error": "In our tests on over 100 crystals, our DFT code's and VASP's mean charges of an element differed by 0.01 e in the median, and by about 0.3 e at most, in perchlorates, where our DFT code's match a calculation with all the electrons."}, "notes": ["Sites are numbered by element in the order of the structure's list, and are given only where an element's atoms differ by 0.05 e or more.", "A Bader charge is not an oxidation state: in a salt it's usually smaller, and in an alloy it also counts how the atoms share the space.", "Our own script averages the atoms' charges, and gives any maximum of the density on a bond between two like atoms of a non-metal or metalloid to those atoms.", "Electrons between the atoms, as in an electride, count as an atom's unless the density has a maximum there.", "The remaining notes are on the crystal's structure and ground state.", "r²SCAN puts the magnetic metals Cr, Fe and Co too low in energy beside many of their compounds, so one that has been made can seem unstable, most of all where that element is among its competing phases.", "r²SCAN can give a metal moments that are too large, or that the real one lacks, and can choose the wrong order."], "structure": {"cell": {"a": 5.557, "b": 4.408, "c": 8.747}, "sites": [["V", "2a", 0, 0.0589, 0], ["V", "2a", 0, 0.4348, 0.2146], ["V", "2b", 0.5, 0.0685, 0.0067], ["Fe", "2b", 0.5, 0.4305, 0.2109], ["Rh", "4c", 0.2497, 0.0741, 0.7487], ["Rh", "4c", 0.2498, 0.4324, 0.4644]], "relaxed_in": "r²SCAN", "starting_structure": "a calculated one from the Alexandria database"}, "values": {"mean_charges_e": {"V": 1.13, "Fe": 0.46, "Rh": -0.96}, "charges_of_unlike_sites_e": {"V1": 1.1, "V2": 1.16, "V3": 1.13}, "mean_basin_volumes_Å3": {"V": 9.5, "Fe": 10.6, "Rh": 17.0}}, "ground_state": {"method": "r²SCAN", "program": "our DFT code", "energy_above_hull_meV_per_atom": 5, "magnetic_order": "ferrimagnetic"}, "notes_on_the_results": {"notes": ["The remaining notes are on the crystal's structure and ground state.", "The crystal's relaxation began in space group Pmma with 16 atoms in the primitive cell, and didn't keep that symmetry."]}, "run_times": {"this_property": ["Our DFT code, r²SCAN single point with Bader charges (32 atoms, 224 k-points, spin-polarised): 10 min on 16 vCPUs (Intel Xeon)."]}}